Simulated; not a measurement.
{"formula": "Sc2Rh4ZnIn", "space_group": "R-3m", "property": "orbital make-up of the electronic states", "method": {"name": "r²SCAN, with Löwdin's projections of the states", "program": "our DFT code", "known_error": "In our tests on 61 crystals, our DFT code and VASP agreed within 0.05 eV on a centre and 1 point on a share nine times in ten, but another choice of orbitals often changes a share by 10 to 60% of itself, and typically moves a centre by 0.1 eV, or by 0.3 for an early metal's d and 0.7 for a metal's p."}, "notes": ["Our DFT code projects the states on free atoms' orbitals, made orthogonal by Löwdin's method, and our own script averages over energy, so counts and shares are approximate.", "A shell's centre is the mean energy of the middle 80% of its filled states, over all its element's atoms, and its marks are the means around their 10% and 90% points. Its count includes its share of the bonds, so a formally empty shell has one too.", "In our tests against measurement (in arXiv:1505.05245 and arXiv:2007.11150), r²SCAN put the d states of Zn and Cd 1.6 to 3.2 eV too high.", "Energies are from the Fermi level, and states are counted down to −12 eV, or −17 for Sc 3d, Zn 3d, In 5s and In 5p. A shell may have gaps between its marks, so its centre is a mean and needn't be a level. Weight in a distant band can pull a mark far out, and the centre too.", "Densities of states are of both spins, and are converged to about 5%, except beside narrow peaks and in dips. Those at the Fermi level are averaged over about 0.1 eV, so beside a steep edge they take in its tail.", "The rest of the states lies in shells that aren't named, such as most elements' outer s, or in no orbital, as between the atoms. Most metals' empty p shells aren't projected on, so their neighbours' counts and shares take in part of that weight.", "The d shell of Sc is wide enough to take in part of the neighbours' states, so its weight in the filled states and at the Fermi level can be too high.", "These states are calculated without spin–orbit coupling, which would split In 5p."], "values": {"filled_shells": {"Sc 3d": {"electrons_per_atom": 1.8, "centre_eV": -2.42, "lower_mark_eV": -4.9, "upper_mark_eV": -0.6}, "Rh 4d": {"electrons_per_atom": 8.5, "centre_eV": -2.22, "lower_mark_eV": -3.8, "upper_mark_eV": -1.0}, "Zn 3d": {"electrons_per_atom": 10.0, "centre_eV": -6.67, "lower_mark_eV": -6.7, "upper_mark_eV": -6.3}, "In 5s": {"electrons_per_atom": 1.1, "centre_eV": -6.26, "lower_mark_eV": -7.7, "upper_mark_eV": -1.2}, "In 5p": {"electrons_per_atom": 2.2, "centre_eV": -3.23, "lower_mark_eV": -4.8, "upper_mark_eV": -0.7}}, "states_at_the_fermi_level_per_eV_per_atom": 0.33, "mean_states_per_eV_per_atom_in_ranges_from_the_fermi_level": {"−1.5 to 0 eV": 0.96, "−0.3 to 0 eV": 0.41, "0 to 0.3 eV": 0.24, "0 to 1.5 eV": 0.39}, "shares_at_the_fermi_level_percent": {"Rh 4d": 43, "Sc 3d": 23, "In 5p": 13, "In 5s": 3, "the rest": 18}, "states_at_the_fermi_level_per_eV_per_atom_of_its_element": {"Sc 3d": 0.31, "Rh 4d": 0.28, "Zn 3d": 0.007, "In 5s": 0.075, "In 5p": 0.35}}, "structure": {"cell": {"a": 4.449, "c": 21.822}, "sites": [["Sc", "6c", 0, 0, 0.2527], ["Rh", "6c", 0, 0, 0.1227], ["Rh", "6c", 0, 0, 0.3731], ["Zn", "3a", 0, 0, 0], ["In", "3b", 0, 0, 0.5]], "relaxed_in": "r²SCAN", "starting_structure": "a calculated one from the Alexandria database"}, "ground_state": {"method": "r²SCAN", "program": "our DFT code", "energy_above_hull_meV_per_atom": 4, "magnetic_order": "none"}, "notes_on_the_results": {"notes": ["Within 1.5 eV of the Fermi level the density of states, per eV and atom and averaged over about 0.1 eV, is highest (2.19) at the lower end of that range. Within 1.5 eV of the Fermi level it is lowest (0.11) at +0.50 eV."]}, "run_times": {"this_property": ["Our DFT code, r²SCAN single point with density of states (8 atoms, 9×9×9 k-mesh, 17×17×17 k-mesh for the density of states): 30 s on 16 vCPUs (AMD EPYC)."]}}